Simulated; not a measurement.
{"formula": "PF5", "space_group": "I4/m", "property": "dielectric response", "method": {"name": "r²SCAN perturbation theory for the field, and r²SCAN+rVV10 finite displacements for the vibrations, at 0 K", "program": "dft", "known_error": "In our tests against measurements, in r²SCAN, electronic permittivities of main-group and closed-shell compounds were typically 4% too high (65 crystals)."}, "notes": ["The indices and the reflectance, at normal incidence, hold well below the gap and above the vibrations, and the polarisability is by Clausius and Mossotti's relation. A single permittivity is a mean over directions, and the single index and the reflectance follow from the mean electronic permittivity. The principal indices are listed lowest first, and the birefringence is their spread.", "Tensors have x along a and y in the plane of a and b, and a Born tensor is that of the atom at its site's listed position, with a row for each direction of the field. An element's sites are numbered in the structure's order.", "The listed frequencies are harmonic, at Γ and transverse, with each degenerate set given once, and a negative one is imaginary. Stability away from Γ wasn't calculated.", "The remaining notes are on the crystal's structure and ground state.", "The gap of a halide in r²SCAN+rVV10 is typically 25 to 35% too narrow, by our tests."], "structure": {"cell": {"a": 6.125, "c": 3.584}, "sites": [["P", "2a", 0, 0, 0], ["F", "2b", 0, 0, 0.5], ["F", "8h", 0.0617, 0.2473, 0]], "relaxed_in": "r²SCAN+rVV10", "starting_structure": "a guess, made by putting other elements into another crystal's structure, and relaxing or resizing it with learned potentials"}, "values": {"static_permittivity": null, "electronic_permittivity": 1.97, "ionic_permittivity": null, "refractive_index": 1.4, "principal_refractive_indices": [1.38, 1.38, 1.451], "birefringence": 0.071, "reflectance_below_the_gap": 0.028, "electronic_polarisability_Å3_per_formula_unit": 3.93, "static_permittivity_tensor": null, "electronic_permittivity_tensor": [[1.9, 0, 0], [0, 1.9, 0], [0, 0, 2.11]], "born_charges_e": [{"site": "P", "mean": 4.22, "tensor": [[3.65, 0, 0], [0, 3.65, 0], [0, 0, 5.38]]}, {"site": "F1", "mean": -1.24, "tensor": [[-0.45, 0, 0], [0, -0.45, 0], [0, 0, -2.82]]}, {"site": "F2", "mean": -0.75, "tensor": [[-0.59, -0.13, 0], [-0.13, -1.0, 0], [0, 0, -0.64]]}], "infrared_active_frequencies_cm-1": [-400, 289, 524, 592, 959], "permittivity_that_each_adds": null, "other_optical_frequencies_cm-1": [100, 229, 299, 541, 644, 777], "highest_polar_longitudinal_frequency_cm-1": 1058}, "ground_state": {"method": "r²SCAN+rVV10", "program": "dft", "energy_above_hull_meV_per_atom": 131, "magnetic_order": "none"}, "notes_on_the_results": {"notes": ["The static permittivity is too unsure to count as a result. A vibration at Γ is imaginary, at 400i cm⁻¹, so in r²SCAN+rVV10 the crystal would distort, unless zero-point motion or heat holds it. The ions' response holds only at a minimum. Moving the atoms along the vibration at 400i cm⁻¹ would lower the space group to I4. From the electrons and the real vibrations alone, the static permittivity would be 2.54 in the plane of a and b and 2.11 along c, with a mean of 2.40. That leaves out a polar vibration that came out imaginary or at zero, so a real crystal's value may be far higher for a field along that vibration's dipole.", "The lowest optical vibration's kinetic energy is 67% P and 33% F, and the highest one's 54% P and 46% F.", "By site, the lowest vibration's kinetic energy is 67% P and 26% F1.", "The structure's symmetry forbids piezoelectricity.", "The remaining notes are on the crystal's structure and ground state.", "The crystal lies 131 meV per atom above another structure of this formula, one from the Materials Project in space group P6_3/mmc, made of separate PF₅ molecules."]}, "run_times": {"this_property": ["r²SCAN+rVV10 finite-difference Γ-point phonons with their ground state (6 atoms, 160 k-points): 7 s on 16 vCPUs (AMD EPYC).", "r²SCAN DFPT permittivity and Born charges with their ground state (6 atoms, 160 k-points, further k-points of its own for the field's response): 7 s on 4 vCPUs (AMD EPYC).", "Together these used 2.3 vCPU-minutes."]}}